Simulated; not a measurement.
{"reaction": "[Co(C₂H₃N₃)(H₂O)₅]³⁺ + e⁻ ⇌ [Co(C₂H₃N₃)(H₂O)₅]²⁺", "what": "Reduction of Co(III) with 1 × 1,2,4-triazole, at a net charge of +3, to Co(II), with no proton", "ligand": {"name": "1,2,4-triazole", "as_a_neutral_molecule": "C₂H₃N₃", "SMILES_without_its_movable_protons,_and_with_its_donors_numbered": "c1[n:3]c[n-:1][n:2]1"}, "about": "An equilibrium in water at 25 °C and infinite dilution, of the sort that decides what wet etches, cleans and polishes dissolve and keep in solution. A complex here has one central atom, and is given in its lowest form found, with whatever number of bound waters that has. Ions and ligands are crossed to fill series, so many of these species would really precipitate, polymerise or react further, or form too slowly to be seen, and none of that is considered.", "series": ["Reduction of M(III) with 1 × 1,2,4-triazole, at a net charge of +3, to M(II), with no proton", "Reduction of Co(III) with 1 × L, at a net charge of +3, to Co(II), with no proton", "Reduction of Co(III) with n × 1,2,4-triazole, at a net charge of +3, to Co(II), with no proton", "Reduction of Co(III) with 1 × 1,2,4-triazole, at a net charge of q, to Co(II), with no proton"], "method": {"solvent": "There are two models of the water, both inside a continuum. The fuller one gives each solute 12 explicit outer waters, beyond any that are bound to its centre. The other has no outer waters. The continuum has no hydrogen bonds, and hydrates small or highly charged ions too weakly, so without outer waters a reaction that neutralises charge is often too favourable by many powers of ten.", "structures": "The learned potential OrbMol-v2, with a cheap continuum and corrections from DFT, searched the number of bound waters, the donors, the protons' places, the shape and the conformation. The lowest forms were then relaxed in B3LYP-D4 by PySCF, in C-PCM water with SMD's radii, with def2-SVP on H to F, def2-TZVP on heavier atoms (less the main groups' f functions), and diffuse functions on N, chalcogens and halogens. They were ranked by their free energy in ωB97M-V, the main method, less 8 kJ/mol for each bound water, which is our estimate of its gain from outer waters. The lowest was given outer waters, as were any close second and any likely form with one or two more bound waters, which may last only among outer ones. The lowest of those was then taken, by that method and the potential's vibrations, or by DFT's own where those were in doubt. It's used in every method. The model with no outer waters uses the form from which that cluster was begun, which needn't be its own lowest. Except under its clusters, a species is described below as it is with no outer waters.", "outer_waters": "The learned potential searched about 250 arrangements of the outer waters on that form, and B3LYP-D4 relaxed the whole of the likeliest cluster in which the solute keeps its protons and ligands. Its vibrations are from one-sided differences of DFT's forces, less the potential's estimate of their anharmonic error. A solute X has the chemical potential of X(H₂O)₁₂, less that of (H₂O)₁₂ at a twelfth of the liquid's concentration. One minimum so stands for the liquid's many arrangements. Bound waters may come off as it relaxes, which leaves more than 12 outer ones, and those further ones are subtracted at water's own chemical potential. The solute's conformation isn't searched again among the waters, so it may keep an inner hydrogen bond that they would really open. A free ligand, or an ion with only water's ligands, usually has the mean of two or three independent searches. Any CCSD(T) value with outer waters is ωB97M-V's, plus what CCSD(T) changes in the reaction without them, in which each proton is for this counted as H₃O⁺ less H₂O. There is none if a species has another form among the waters.", "free_energies": "All methods share the terms for nuclear motion: a rigid rotor with B3LYP-D4's unscaled harmonic vibrations, from differences of its forces, with Grimme's free-rotor entropy for modes under about 100 cm⁻¹. Small imaginary wavenumbers, which waters' nearly free turns often give, count as real. The terms include the spin's multiplicity and the symmetry number, which for a complex and its clusters is that of its donors on the nearest ideal polyhedron, halved if it's chiral and its ligand isn't. A linear complex has the whole molecule's, if that is larger. Other forms, conformers and orbital degeneracy aren't counted. Solutes are at 1 mol/L, and water is the pure liquid.", "stand_ins": "So it searched again, with a closed-shell element standing in for the centre, for the forms of [Co(C₂H₃N₃)(H₂O)₅]³⁺. DFT relaxed both results with the real element, and the second was taken if it was clearly lower or a new form.", "energies": "Final energies are single points by PySCF, in the def2-TZVPD basis with density fitting, in SMD's continuum of water at 25 °C, with SMD18's radii for Br and I and at least 2 Å for each metal. Elements past Kr have def2's scalar-relativistic core potentials, and there is no other relativity, no spin–orbit coupling and no counterpoise correction. The second continuum is C-PCM, with 1.2 times the van der Waals radii (1.32 Å for H, and at least 2.4 Å for metals) and no surface tensions. The values in a vacuum are on the same structures. There most ions with two or more negative charges don't bind their last electrons, which only the basis holds in. Open shells are unrestricted. Several fillings of the centre's open shell were tried where its levels lie close. ", "water": "With outer waters, a water molecule's chemical potential is the step from (H₂O)₁₂ to (H₂O)₁₃, by the means of about 16 searches of each. Without them, it's that of one molecule in the continuum, at 55.34 mol/L.", "protons": "With outer waters, the proton's chemical potential is calculated, as the step from (H₂O)₁₂ to H⁺(H₂O)₁₂. Without them it isn't calculated: its hydration free energy is −1112.5 kJ/mol, which Tissandier and colleagues derived from measurements (as given by Kelly, Cramer and Truhlar, J. Phys. Chem. B 111, 408).", "electrons": "The electron is at the standard hydrogen electrode, with H₂ gas at 1 bar calculated in the same method.", "properties": "Charges, spins and Wiberg's bond orders are of ωB97M-V's orbitals in SMD, in intrinsic atomic orbitals that are built on the free atoms' Hartree–Fock orbitals. The frontier levels are that calculation's too, where the lowest empty one is often a diffuse state, and the dipole is about the centre of mass.", "tests": "Of 464 species that were searched again with twice the starts, 13 came out over 14 kJ/mol lower with outer waters, which is 2.5 powers of ten in a constant, and 13 as much higher. The largest fall was 25 kJ/mol. Of 925 searches of outer waters on ions that had several, 1 ended over 25 kJ/mol above their middle one, or the lower of two. Such a stray is left out, but wouldn't be noticed in a complex with a ligand, which nearly always has only one. In 189 reactions with no outer waters, ωB97M-V/def2-QZVPPD was 2.9 kJ/mol from the main method on average (4.2% of their free energies' mean size). In 189 reactions with no outer waters, ωB97M-V by Psi4 was 0.9 kJ/mol from the main method on average (1.3% of their free energies' mean size).", "runs": "The runs below include those on rival forms, whose warnings needn't apply to the forms that are used."}, "results": [{"model": "with 12 outer waters", "equation": "[Co(C₂H₃N₃)(H₂O)₅]³⁺ + e⁻ ⇌ [Co(C₂H₃N₃)(H₂O)₅]²⁺", "known_error": "Against 76 potentials that were measured, or follow from measured constants, ωB97M-V's values with 12 outer waters were 0.20 V off on average (34% of their mean size), with a mean error of +0.12. The other methods' average misses were: PBE0-D3(BJ) 0.19, r²SCAN-D4 0.31, CCSD(T) 0.08 (on 12). Between like-charged cases that differ only in the ion or the ligand, the 104 changes were off by 35% of their measured mean size, and 96% of the 83 of 0.2 V or more had the right sign. Within one oxidation state, the 46 changes were off by 14% of their measured mean size, and 100% of the 35 of 0.2 V or more had the right sign. The check of ωB97M-V, whose marks were 0.3 V, 50% and 85%, was passed. For the 11 with this case's charges, the mean error was +0.10, with a standard deviation of 0.11. For the 7 with this ion, the mean error was +0.07, with a standard deviation of 0.13. Too few have this ligand to give an error for those.", "scatter": "Independent searches of one solute's outer waters scatter by about 6 kJ/mol, which here is a standard deviation of about 0.08 in the value.", "standard potential against the hydrogen electrode, in V": {"ωB97M-V": 1.64, "PBE0-D3(BJ)": 1.83, "r²SCAN-D4": 0.88}, "agreement": "The 3 methods agree in sign, and span 0.95, or 58% of ωB97M-V's value. They share the structures and the model of the water, whose errors aren't in that spread."}, {"model": "with no outer waters", "equation": "[Co(C₂H₃N₃)(H₂O)₅]³⁺ + e⁻ ⇌ [Co(C₂H₃N₃)(H₂O)₅]²⁺", "known_error": "Against 76 potentials that were measured, or follow from measured constants, ωB97M-V's values with no outer waters were 0.47 V off on average (83% of their mean size), with a mean error of +0.43. The other methods' average misses were: PBE0-D3(BJ) 0.36, r²SCAN-D4 0.27, LC-ωPBE-D3(BJ) 0.44, CCSD(T) 0.29 (on 12). Between like-charged cases that differ only in the ion or the ligand, the 104 changes were off by 29% of their measured mean size, and 99% of the 83 of 0.2 V or more had the right sign. Within one oxidation state, the 46 changes were off by 18% of their measured mean size, and 100% of the 35 of 0.2 V or more had the right sign. The check of ωB97M-V, whose marks were 0.3 V, 50% and 85%, was missed. For the 11 with this case's charges, the mean error was +0.71, with a standard deviation of 0.29. For the 7 with this ion, the mean error was +0.54, with a standard deviation of 0.31. Too few have this ligand to give an error for those.", "standard potential against the hydrogen electrode, in V": {"ωB97M-V": 2.59, "PBE0-D3(BJ)": 2.58, "r²SCAN-D4": 1.72, "LC-ωPBE-D3(BJ)": 2.38}, "agreement": "The 4 methods agree in sign, and span 0.87, or 34% of ωB97M-V's value. They share the structures and the model of the water, whose errors aren't in that spread.", "in_another_continuum": {"ωB97M-V in C-PCM": 3.02}}], "free_energy's_parts_kJ_per_mol, with H₂ as the reductant": {"ωB97M-V energy in a vacuum": -23.3, "ωB97M-V SMD solvation": 948.9, "the protons' cited hydration": -1112.5, "B3LYP-D4 nuclear motion, with spin and symmetry": -62.6, "total with no outer waters": -249.5, "ωB97M-V change to the model with outer waters": 90.9, "total with 12 outer waters": -158.5}, "species": [{"species": "[Co(C₂H₃N₃)(H₂O)₅]³⁺", "spin": "singlet", "spins_tried": ["singlet", "quintet"], "coordination_number": 6, "shape": "octahedral", "opposite_each_other": ["H₂O and H₂O", "H₂O and H₂O", "H₂O and ring N (like atom 1) of C₂H₃N₃"], "bonds_to_the_centre": [{"donor": "ring N (like atom 1) of C₂H₃N₃", "B3LYP-D4_lengths_Å": [1.899], "ωB97M-V_bond_orders": [0.47]}, {"donor": "H₂O", "B3LYP-D4_lengths_Å": [1.91, 1.916, 1.92, 1.923, 1.939], "ωB97M-V_bond_orders": [0.38, 0.36, 0.36, 0.34, 0.3]}], "ωB97M-V_charges_e": {"Co": 1.49, "C₂H₃N₃": 0.4, "H₂O, on average": 0.22}, "the_ligands'_movable_protons_are_on": {"ring N (like atom 3)": 1}, "most_positive_proton": {"on": "O", "ωB97M-V_charge_e": 0.458, "B3LYP-D4_bond_length_Å": 0.975}, "ωB97M-V_levels_eV": {"highest filled": -11.183, "lowest empty": -1.415}, "ωB97M-V_dipole_D": 5.0, "ωB97M-V_SMD_solvation_energy_kJ_per_mol": -1816.7, "B3LYP-D4_zero_point_energy_kJ_per_mol": 510.4, "symmetry_number": 4, "searched": {"relaxations by the learned potential": 528, "constitutions ranked by DFT": 39, "forms that DFT began to relax": 25}, "other_forms": [{"form": "[Co(C₂H₄N₃)(OH)(H₂O)₄]³⁺", "spin": "quintet", "shape": "octahedral", "donors": {"ring N (like atom 1) of C₂H₄N₃": 1, "OH": 1, "H₂O": 4}, "the_ligands'_movable_protons_are_on": {"ring N (like atom 3)": 1, "ring N (like atom 1)": 1}, "free_energy_above_it_with_no_outer_waters_kJ_per_mol": {"ωB97M-V": 53.0, "PBE0-D3(BJ)": 16.3, "r²SCAN-D4": 44.6, "LC-ωPBE-D3(BJ)": 46.3}}], "B3LYP-D4_harmonic_wavenumbers_cm⁻¹": "38 60 80 94 142 148 198 213 227 234 236 249 256 272 297 318 339 374 435 456 475 508 523 620 632 644 668 684 697 712 805 822 842 860 869 891 918 960 987 999 1089 1125 1182 1235 1360 1451 1550 1575 1584 1588 1596 1608 1613 3291 3308 3334 3560 3680 3688 3690 3694 3716 3750 3753 3762 3764", "B3LYP-D4_atoms_Å": "Co 0.000 0.000 0.000; C 0.810 -2.195 -3.168; N 1.101 -0.994 -3.738; C 0.893 -0.050 -2.802; N 0.491 -0.671 -1.708; N 0.435 -2.011 -1.926; H 0.883 -3.153 -3.679; H 1.032 1.020 -2.931; O 0.418 1.788 -0.571; O -0.584 0.634 1.737; O -1.791 0.281 -0.623; O -0.361 -1.788 0.567; O 1.816 -0.150 0.606; H 1.417 -0.832 -4.697; H -0.353 2.385 -0.585; H 1.100 2.222 -0.026; H -0.216 1.498 1.998; H -0.395 0.025 2.475; H -2.412 0.394 0.123; H -2.153 -0.440 -1.171; H -0.188 -2.373 -0.217; H -1.290 -1.930 0.828; H 1.882 -0.316 1.566; H 2.329 -0.861 0.178", "its_clusters_with_outer_waters": [{"hydrogen_bonds_given_to_the_outer_waters": 10, "hydrogen_bonds_taken_from_them": 1, "ωB97M-V_charge_on_them_e": 0.89, "B3LYP-D4_bonds_to_the_centre_Å": {"ring N (like atom 1) of C₂H₃N₃": [1.91], "H₂O": [1.913, 1.916, 1.926, 1.927, 1.939]}, "ωB97M-V_chemical_potential_less_that_with_no_outer_waters_kJ_per_mol": -93.3}], "the_first_cluster's_B3LYP-D4_atoms_Å": "Co 0.000 0.000 0.000; C -0.267 -1.778 -3.522; N 0.314 -0.636 -3.978; C 0.500 0.149 -2.900; N 0.047 -0.498 -1.844; N -0.438 -1.710 -2.223; H -0.547 -2.617 -4.156; H 0.944 1.141 -2.906; O 0.319 1.826 -0.473; O -0.108 0.368 1.901; O -1.877 0.333 -0.187; O -0.258 -1.860 0.433; O 1.907 -0.256 0.089; H 0.566 -0.409 -4.971; H -0.317 2.502 -0.092; H 1.238 2.125 -0.236; H -0.144 1.337 2.165; H 0.721 0.041 2.349; H -2.278 0.911 0.526; H -2.445 -0.494 -0.188; H -0.575 -2.309 -0.382; H -0.939 -1.984 1.153; H 2.217 -0.339 1.034; H 2.205 -1.078 -0.404; O -3.523 -1.725 0.063; H -3.206 -1.932 0.966; H -3.319 -2.513 -0.464; O -1.276 3.663 0.561; H -1.562 4.406 0.008; H -2.092 3.190 0.856; O -0.002 2.823 2.868; H -0.277 3.407 2.132; H 0.980 2.882 2.942; O -3.102 1.920 1.548; H -2.901 1.847 2.519; H -4.067 1.922 1.461; O -2.286 1.891 4.126; H -1.393 2.216 3.873; H -2.139 1.009 4.499; O 2.675 -2.340 -1.339; H 3.523 -2.724 -1.067; H 2.039 -3.071 -1.274; O 2.727 2.539 2.872; H 2.905 2.655 1.909; H 3.386 3.076 3.338; O 0.932 -0.121 -6.606; H 0.501 0.669 -6.972; H 1.878 0.012 -6.780; O -2.010 -1.761 2.434; H -1.904 -2.317 3.221; H -1.621 -0.894 2.660; O 2.345 -0.189 2.697; H 2.645 0.718 2.935; H 2.753 -0.833 3.327; O 2.845 2.533 0.125; H 3.270 3.228 -0.402; H 3.284 1.703 -0.130; O 3.470 -1.954 4.438; H 2.817 -2.473 4.935; H 4.035 -2.619 4.012"}, {"species": "[Co(C₂H₃N₃)(H₂O)₅]²⁺", "spin": "quartet", "spins_tried": ["quartet"], "ωB97M-V_⟨S²⟩": 3.755, "coordination_number": 6, "shape": "octahedral", "opposite_each_other": ["H₂O and H₂O", "H₂O and H₂O", "H₂O and ring N (like atom 3) of C₂H₃N₃"], "bonds_to_the_centre": [{"donor": "ring N (like atom 3) of C₂H₃N₃", "B3LYP-D4_lengths_Å": [2.088], "ωB97M-V_bond_orders": [0.22]}, {"donor": "H₂O", "B3LYP-D4_lengths_Å": [2.129, 2.135, 2.136, 2.14, 2.142], "ωB97M-V_bond_orders": [0.16, 0.15, 0.15, 0.15, 0.15]}], "ωB97M-V_charges_e": {"Co": 1.43, "C₂H₃N₃": 0.13, "H₂O, on average": 0.09}, "ωB97M-V_spin_on_the_centre": 2.79, "the_ligands'_movable_protons_are_on": {"ring N (like atom 1)": 1}, "most_positive_proton": {"on": "O", "ωB97M-V_charge_e": 0.434, "B3LYP-D4_bond_length_Å": 0.971}, "ωB97M-V_levels_eV": {"highest filled": -10.487, "lowest empty": 0.414}, "ωB97M-V_dipole_D": 9.71, "ωB97M-V_SMD_solvation_energy_kJ_per_mol": -867.8, "B3LYP-D4_zero_point_energy_kJ_per_mol": 483.6, "symmetry_number": 4, "searched": {"relaxations by the learned potential": 704, "constitutions ranked by DFT": 60, "forms that DFT began to relax": 21}, "other_forms": [{"form": "[Co(C₂H₃N₃)(H₂O)₅]²⁺", "spin": "quartet", "shape": "octahedral", "donors": {"ring N (like atom 1) of C₂H₃N₃": 1, "H₂O": 5}, "the_ligands'_movable_protons_are_on": {"ring N (like atom 3)": 1}, "free_energy_above_it_with_no_outer_waters_kJ_per_mol": {"ωB97M-V": 7.5, "PBE0-D3(BJ)": 6.1, "r²SCAN-D4": 5.8, "LC-ωPBE-D3(BJ)": 7.4}}, {"form": "[Co(C₂H₃N₃)(H₂O)₄]²⁺", "spin": "quartet", "shape": "trigonal bipyramidal", "donors": {"ring N (like atom 3) of C₂H₃N₃": 1, "H₂O": 4}, "the_ligands'_movable_protons_are_on": {"ring N (like atom 1)": 1}, "free_energy_above_it_with_no_outer_waters_kJ_per_mol": {"ωB97M-V": 26.8, "PBE0-D3(BJ)": 22.4, "r²SCAN-D4": 27.5, "LC-ωPBE-D3(BJ)": 21.0}}], "B3LYP-D4_harmonic_wavenumbers_cm⁻¹": "19 34 54 75 87 94 99 111 127 134 138 143 146 154 177 188 202 207 243 285 309 320 335 367 380 385 416 429 529 556 559 581 596 643 680 700 899 907 988 1017 1083 1165 1195 1290 1336 1426 1515 1576 1579 1580 1583 1588 1590 3276 3287 3582 3748 3750 3751 3751 3752 3825 3826 3826 3827 3827", "B3LYP-D4_atoms_Å": "Co 0.000 0.000 0.000; C -1.097 -0.285 2.906; N -0.428 -0.851 1.858; C -0.145 -2.085 2.274; N -0.627 -2.233 3.510; N -1.236 -1.102 3.931; H -1.478 0.734 2.898; H 0.383 -2.859 1.721; O 1.991 -0.777 0.134; O 0.540 0.900 -1.859; O -0.583 -1.752 -1.059; O -1.937 0.852 -0.293; O 0.489 1.834 0.990; H -0.578 -3.060 4.107; H 2.510 -0.482 0.900; H 2.557 -0.618 -0.638; H -0.140 1.471 -2.252; H 0.802 0.286 -2.564; H -0.550 -1.692 -2.027; H -0.096 -2.562 -0.832; H -2.558 0.291 -0.786; H -2.407 1.106 0.518; H 0.829 2.536 0.412; H 1.125 1.767 1.720", "forms_compared_with_outer_waters": {"about": "Each is from its own search, and as DFT left it. Their free energies are by ωB97M-V and the learned potential's vibrations, and are unsure by about 10 kJ/mol. ", "forms": [{"form": "[Co(C₂H₃N₃)(H₂O)₅]²⁺", "spin": "quartet", "shape": "octahedral", "donors": {"ring N (like atom 3) of C₂H₃N₃": 1, "H₂O": 5}, "the_ligands'_movable_protons_are_on": {"ring N (like atom 1)": 1}, "free_energy_kJ_per_mol": 0}, {"form": "[Co(C₂H₃N₃)(H₂O)₅]²⁺", "spin": "quartet", "shape": "octahedral", "donors": {"ring N (like atom 1) of C₂H₃N₃": 1, "H₂O": 5}, "the_ligands'_movable_protons_are_on": {"ring N (like atom 3)": 1}, "free_energy_kJ_per_mol": 1}]}, "its_clusters_with_outer_waters": [{"hydrogen_bonds_given_to_the_outer_waters": 11, "hydrogen_bonds_taken_from_them": 5, "ωB97M-V_charge_on_them_e": 0.51, "B3LYP-D4_bonds_to_the_centre_Å": {"ring N (like atom 3) of C₂H₃N₃": [2.108], "H₂O": [2.141, 2.144, 2.16, 2.173, 2.173]}, "ωB97M-V_chemical_potential_less_that_with_no_outer_waters_kJ_per_mol": -9.5}], "the_first_cluster's_B3LYP-D4_atoms_Å": "Co 0.000 0.000 0.000; C -1.711 -0.550 2.571; N -0.752 -0.987 1.704; C -0.458 -2.214 2.139; N -1.206 -2.484 3.210; N -2.010 -1.437 3.502; H -2.186 0.425 2.503; H 0.263 -2.903 1.708; O 1.963 -0.597 0.623; O 0.747 1.118 -1.691; O -0.155 -1.788 -1.168; O -1.996 0.530 -0.675; O 0.100 1.821 1.183; H -1.219 -3.352 3.786; H 2.164 -0.147 1.473; H 2.714 -0.330 0.019; H 0.022 1.204 -2.361; H 1.493 0.713 -2.191; H -0.045 -1.664 -2.144; H 0.529 -2.446 -0.889; H -2.544 -0.288 -0.608; H -2.393 1.213 -0.080; H 0.473 2.556 0.640; H 0.775 1.681 1.888; O -2.888 -2.059 -0.628; H -3.394 -2.368 -1.394; H -1.946 -2.201 -0.866; O 2.395 1.283 2.585; H 2.726 1.369 3.491; H 2.998 1.811 2.008; O 1.862 -3.275 -0.080; H 2.600 -3.505 -0.664; H 2.100 -2.404 0.310; O -2.487 2.974 -4.854; H -2.371 3.863 -4.482; H -3.445 2.889 -4.984; O 1.409 3.475 -0.554; H 1.197 2.739 -1.179; H 1.161 4.302 -0.992; O 0.117 -1.243 -3.819; H -0.193 -1.863 -4.496; H -0.505 -0.475 -3.832; O 4.011 0.182 -0.891; H 3.622 0.191 -1.788; H 4.006 1.109 -0.564; O -1.393 0.970 -3.328; H -1.887 0.874 -2.484; H -1.815 1.699 -3.842; O 3.743 2.572 0.541; H 2.982 3.051 0.131; H 4.449 3.228 0.639; O -1.207 -4.822 4.741; H -1.088 -4.664 5.691; H -2.031 -5.333 4.681; O -2.610 2.479 1.129; H -2.734 3.367 0.761; H -1.653 2.416 1.338; O 2.588 -0.120 -3.341; H 1.798 -0.623 -3.654; H 2.840 0.451 -4.083"}], "run_times": ["a search by a learned potential (OrbMol-v2, with a cheap continuum), with single points and forces by B3LYP-D4 in C-PCM water in PySCF, 4 runs (24 to 27 atoms): 832 to 3,381 s each on 8 vCPUs (AMD EPYC).", "relaxation of the likeliest forms by B3LYP-D4 in C-PCM water, in PySCF, 2 runs (24 to 27 atoms): 769 to 964 s each on 8 vCPUs (Intel Xeon).", "a search by a learned potential (OrbMol-v2, with a cheap continuum and a closed-shell stand-in for the centre), with single points and forces by B3LYP-D4 in C-PCM water in PySCF (27 atoms): 1,144 s on 8 vCPUs (Intel Xeon).", "relaxation of the likeliest forms by B3LYP-D4 in C-PCM water, in PySCF, 5 runs (24 to 27 atoms): 363 to 4,804 s each on 16 vCPUs (AMD EPYC).", "a search by a learned potential (OrbMol-v2, with a cheap continuum), with single points by B3LYP-D4 in C-PCM water in PySCF, 3 runs (3 to 27 atoms): 18 to 657 s each on 8 vCPUs (AMD EPYC, Intel Xeon).", "relaxation of the likeliest forms by B3LYP-D4 in C-PCM water, in PySCF (3 atoms): 17 s on 4 vCPUs (AMD EPYC).", "vibrations by B3LYP-D4 in C-PCM water, in PySCF, 2 runs (2 to 3 atoms): 5 to 7 s each on 4 vCPUs (AMD EPYC).", "def2-TZVPD single points in PySCF, in four functionals in SMD water, and in ωB97M-V also in C-PCM and a vacuum, 14 runs (2 to 27 atoms): 5 to 1,959 s each on 4 vCPUs (AMD EPYC, Intel Xeon).", "vibrations by B3LYP-D4 in C-PCM water, in PySCF, 5 runs (21 to 24 atoms): 619 to 1,461 s each on 16 vCPUs (AMD EPYC, Intel Xeon).", "a search of outer waters by a learned potential (OrbMol-v2, with a cheap continuum), 3 runs (60 atoms): 1,066 to 1,570 s each on 32 vCPUs (AMD EPYC).", "relaxation with outer waters by B3LYP-D4 in C-PCM water, in PySCF (60 atoms): 1,657 s on 16 vCPUs (Intel Xeon).", "vibrations with outer waters by B3LYP-D4 in C-PCM water, in PySCF, 7 runs (60 atoms): 2,080 to 2,687 s each on 32 vCPUs (AMD EPYC, Intel Xeon).", "def2-TZVPD single points in PySCF, in three functionals in SMD water, 3 runs (60 atoms): 1,223 to 1,408 s each on 32 vCPUs (AMD EPYC, Intel Xeon).", "relaxation with outer waters by B3LYP-D4 in C-PCM water, in PySCF, 2 runs (60 atoms): 1,500 to 2,207 s each on 32 vCPUs (AMD EPYC).", "relaxation by B3LYP-D4 in C-PCM water, in PySCF (2 atoms): 17 s on 4 vCPUs (AMD EPYC)."]}